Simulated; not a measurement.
{"formula": "WCr2", "space_group": "Fd-3m", "property": "electric field gradients and quadrupole couplings", "method": {"name": "r²SCAN", "program": "dft", "known_error": "In our tests on 74 crystals, 83 quadrupole couplings of various elements lay typically 10% from the measured ones, and within 25% four times in five, though small ones can be far off."}, "notes": ["The gradients are for atoms at rest. Vzz is the tensor's principal value of largest size. A coupling is the size of eQVzz/h, for the isotope's tabulated quadrupole moment Q (Stone, IAEA, INDC(NDS)-0833, 2021).", "Spin–orbit coupling is left out, which can move the gradients at and beside W. In our tests it moved some heavy elements' by next to nothing, and Bi's in Bi₂Se₃ by over half.", "The remaining notes are on the crystal's structure and ground state.", "r²SCAN puts the magnetic metals Cr, Fe and Co too low in energy beside many of their compounds, so one that has been made can seem unstable, most of all where that element is among its competing phases."], "structure": {"origin_choice": 2, "cell": {"a": 6.765}, "sites": [["W", "8a", 0.125, 0.125, 0.125], ["Cr", "16d", 0.5, 0.5, 0.5]], "relaxed_in": "r²SCAN", "starting_structure": "a calculated one from the Open Quantum Materials Database"}, "values": {"sites": {"W": {"Vzz_1e21_V_per_m2": 0.0}, "Cr": {"Vzz_1e21_V_per_m2": -2.05, "asymmetry": 0.0, "Vzz_axis": "along ⟨111⟩", "isotope": "53Cr", "quadrupole_coupling_size_MHz": 7.44, "highest_NQR_line_MHz": 3.72}}}, "ground_state": {"method": "r²SCAN", "program": "dft", "energy_above_hull_meV_per_atom": 268, "magnetic_order": "none"}, "notes_on_the_results": {"notes": ["Among the atoms of Cr, Vzz lies along 4 different directions.", "By Löwdin's projections, Cr's d orbitals hold 5.23 electrons, and dxy + dx²−y² − (dxz + dyz)/2 − dz² is −0.13, with z along the axis of Vzz. These counts move charge from anions to cations, so they compare only between sites with like neighbours, and to about 0.03 electron. A positive imbalance makes Vzz more positive, but uneven p orbitals, which aren't counted, often outweigh it."]}, "run_times": {"this_property": ["r²SCAN single point with electric field gradients, 2 runs (6 atoms): 8 s (13×13×13 k-mesh) and 12 s (17×17×17 k-mesh) on 4 vCPUs (AMD EPYC).", "r²SCAN single point (6 atoms, 11×11×11 k-mesh): 9 s on 4 vCPUs (AMD EPYC).", "Together these used 1.9 vCPU-minutes."]}}